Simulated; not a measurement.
{"formula": "Ti2Ta4W", "space_group": "P-1", "property": "orbital make-up of the electronic states", "method": {"name": "r²SCAN, with Löwdin's projections of the states", "program": "our DFT code", "known_error": "In our tests on 61 crystals, our DFT code and VASP agreed within 0.05 eV on a centre and 1 point on a share nine times in ten, but another choice of orbitals often changes a share by 10 to 60% of itself, and typically moves a centre by 0.1 eV, or by 0.3 for an early metal's d and 0.7 for a metal's p."}, "notes": ["Our DFT code projects the states on free atoms' orbitals, made orthogonal by Löwdin's method, and our own script averages over energy, so counts and shares are approximate.", "A shell's centre is the mean energy of the middle 80% of its filled states, over all its element's atoms, and its marks are the means around their 10% and 90% points. Its count includes its share of the bonds, so a formally empty shell has one too.", "Energies are from the Fermi level, and states are counted down to −17 eV. A shell may have gaps between its marks, so its centre is a mean and needn't be a level. Weight in a distant band can pull a mark far out, and the centre too.", "Densities of states are of both spins, and are converged to about 5%, except beside narrow peaks and in dips. Those at the Fermi level are averaged over about 0.1 eV, so beside a steep edge they take in its tail.", "The rest of the states lies in shells that aren't named, such as most elements' outer s, or in no orbital, as between the atoms. Most metals' empty p shells aren't projected on, so their neighbours' counts and shares take in part of that weight.", "These states are calculated without spin–orbit coupling, which would split Ta 5d and W 5d."], "values": {"filled_shells": {"Ti 3d": {"electrons_per_atom": 2.8, "centre_eV": -1.33, "lower_mark_eV": -3.3, "upper_mark_eV": -0.2}, "Ta 5d": {"electrons_per_atom": 4.1, "centre_eV": -1.78, "lower_mark_eV": -3.7, "upper_mark_eV": -0.4}, "W 5d": {"electrons_per_atom": 5.1, "centre_eV": -2.06, "lower_mark_eV": -3.8, "upper_mark_eV": -0.6}}, "states_at_the_fermi_level_per_eV_per_atom": 1.11, "mean_states_per_eV_per_atom_in_ranges_from_the_fermi_level": {"−1.5 to 0 eV": 1.39, "−0.3 to 0 eV": 1.32, "0 to 0.3 eV": 1.1, "0 to 1.5 eV": 0.73}, "shares_at_the_fermi_level_percent": {"Ta 5d": 44, "Ti 3d": 33, "W 5d": 7, "the rest": 16}, "states_at_the_fermi_level_per_eV_per_atom_of_its_element": {"Ti 3d": 1.27, "Ta 5d": 0.85, "W 5d": 0.57}}, "structure": {"cell": {"a": 2.839, "b": 7.073, "c": 7.111, "alpha": 118.28, "beta": 97.7, "gamma": 96.83}, "sites": [["Ti", "2i", 0.4929, 0.7257, 0.5836], ["Ta", "2i", 0.1284, 0.5741, 0.8542], ["Ta", "2i", 0.2599, 0.1386, 0.7168], ["W", "1a", 0, 0, 0]], "relaxed_in": "r²SCAN", "starting_structure": "a calculated one from the Alexandria database"}, "ground_state": {"method": "r²SCAN", "program": "our DFT code", "energy_above_hull_meV_per_atom": 56, "magnetic_order": "none"}, "notes_on_the_results": {"notes": ["Within 1.5 eV of the Fermi level the density of states, per eV and atom and averaged over about 0.1 eV, is highest (1.56) at the lower end of that range. Within 1.5 eV of the Fermi level it is lowest (0.33) at +1.20 eV."]}, "run_times": {"this_property": ["Our DFT code, r²SCAN single point with density of states (7 atoms, 468 k-points, 2,904-point k-mesh for the density of states): 34 s on 16 vCPUs (AMD EPYC)."]}}